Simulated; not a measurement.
{"formula": "LaY2In", "space_group": "Immm", "property": "Bader charges", "method": {"name": "r²SCAN, with Bader's analysis of the density", "program": "our DFT code", "known_error": "In our tests on over 100 crystals, our DFT code's and VASP's mean charges of an element differed by 0.01 e in the median, and by about 0.3 e at most, in perchlorates, where our DFT code's match a calculation with all the electrons."}, "notes": ["A Bader charge is not an oxidation state: in a salt it's usually smaller, and in an alloy it also counts how the atoms share the space.", "Our own script averages the atoms' charges, and gives any maximum of the density on a bond between two like atoms of a non-metal or metalloid to those atoms.", "Electrons between the atoms, as in an electride, count as an atom's unless the density has a maximum there."], "caution": "Some of these results are doubtful; see the notes after them.", "values": {"mean_charges_e": {"La": 0.76, "Y": null, "In": -1.9}, "mean_basin_volumes_Å3": {"La": 31.0, "Y": 26.6, "In": 41.4}, "electrons_outside_the_atoms_per_formula_unit": null}, "structure": {"cell": {"a": 3.911, "b": 5.625, "c": 11.653}, "sites": [["La", "2a", 0, 0, 0], ["Y", "4j", 0.5, 0, 0.2824], ["In", "2c", 0.5, 0.5, 0]], "relaxed_in": "r²SCAN", "starting_structure": "a calculated one from the Alexandria database"}, "ground_state": {"method": "r²SCAN", "program": "our DFT code", "energy_above_hull_meV_per_atom": 73, "magnetic_order": "none"}, "notes_on_the_results": {"notes": ["The density has maxima away from the nuclei, whose 0.26 electrons per formula unit belong to no atom.", "Some are so faint that a small change of the density could remove them. Y has +0.70 e with them and about +0.60 without, so its charge is not settled.", "The basins leave out 2% of the cell, where the density is under 0.001 electrons per bohr³ or belongs to no atom."]}, "run_times": {"this_property": ["Our DFT code, r²SCAN single point with Bader charges (4 atoms, 1,536 k-points): 51 s on 4 vCPUs (Intel Xeon)."]}}